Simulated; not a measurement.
{"formula": "PtGeSeS2", "space_group": "C2/m", "property": "band gap", "method": {"name": "HSE06, without phonons or spin–orbit coupling, but for the values that name the coupling", "program": "dft", "known_error": "In our tests on nine compounds of Pd, Pt or Ir without moments, none an oxide, fluoride or chloride, HSE06 missed the measured gap by 0.3 eV on average, either way."}, "notes": ["The change that spin–orbit coupling makes to the gap is from HSE06 made self-consistent with it.", "Coordinates of k are in the reciprocal axes of the conventional cell."], "structure": {"cell": {"a": 14.471, "b": 3.525, "c": 9.417, "beta": 109.75}, "sites": [["Pt", "4i", 0.1224, 0, 0.4894], ["Ge", "4i", 0.4201, 0, 0.1913], ["Se", "4i", 0.4051, 0, 0.6986], ["S", "4i", 0.1271, 0, 0.9644], ["S", "4i", 0.3278, 0, 0.3407]], "relaxed_in": "r²SCAN+rVV10", "starting_structure": "a calculated one from the Open Quantum Materials Database"}, "values": {"band_gap_eV": 1.78, "gap_type": "direct", "valence_top_at": "zone-boundary point k = (0, 0, 0.5)", "conduction_bottom_at": "zone-boundary point k = (0, 0, 0.5)", "least_direct_gap_eV": 1.78, "band_gap_with_spin_orbit_eV": 1.72, "least_direct_gap_with_spin_orbit_eV": 1.72}, "ground_state": {"method": "r²SCAN+rVV10", "program": "dft", "energy_above_hull_meV_per_atom": 78, "band_gap_eV": 1.14, "band_gap_with_spin_orbit_eV": 1.08, "magnetic_order": "none"}, "run_times": {"this_property": ["HSE06 single point with band energies, 2 runs (10 atoms): 12 s (20 k-points, bands at 1 k-point) and 23 s (60 k-points, bands at 4 k-points) on 16 vCPUs (AMD EPYC).", "HSE06+SOC single point with band energies (10 atoms, 20 k-points, bands at 1 k-point): 58 s on 16 vCPUs (AMD EPYC).", "Together these used 25 vCPU-minutes."]}}